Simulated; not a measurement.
{"formula": "BaCa4Cu2N4", "space_group": "P4/ncc", "property": "surface energy and band edges", "of": {"face": "(1 1 0)", "terminations": ["2 Ba, with CuN2 at 1.13 Å beneath it as cut", "CuN2, with 2 Ca at 0.12 Å beneath it as cut"]}, "method": {"name": "r²SCAN on a slab", "program": "dft"}, "notes": ["The cut breaks 5.5 Ba–N (2.90 Å) and 5.5 Ca–N (2.46 Å) bonds per nm², for the two new faces together.", "The slab's two sides differ, so its energy and stress are their means, and any pair of numbers is in the order of the terminations.", "The slab is bare and stoichiometric. A learned potential (PET-OMat) chose its cut."], "caution": "Some of these results are doubtful; see the notes after them.", "structure": {"origin_choice": 2, "cell": {"a": 8.228, "c": 12.42}, "sites": [["Ba", "4c", 0.25, 0.25, 0.1555], ["Ca", "16g", 0.0839, 0.6306, 0.0877], ["Cu", "8f", 0.097, 0.903, 0.25], ["N", "16g", 0.0693, 0.6245, 0.8963]], "relaxed_in": "r²SCAN", "starting_structure": "a measured one from the Crystallography Open Database", "slab": {"atoms": 132, "thickness_A": 17.5, "surface_cell": {"a": 11.64, "b": 12.42, "gamma": 90.0}}}, "values": {"mean_surface_energy_J_per_m2": null, "ionisation_energy_eV": null, "electron_affinity_eV": null}, "ground_state": {"method": "r²SCAN", "program": "dft", "energy_above_hull_meV_per_atom": 0, "magnetic_order": "none"}, "notes_on_the_results": {"notes": ["As cut, the slab seems to have an electric field inside, from a polar cut or from charge that passes between its sides, and it wasn't relaxed. Another termination of this face needn't have one. Such a field tilts a slab's levels, and makes its energy depend on its thickness. So its figures are unreliable, and none is given as a value.", "The remaining notes are on the crystal's structure and ground state.", "In r²SCAN, a gap as narrow as this crystal's is often half the real one, or less."], "on_the_method": {"known_error": "None applies, since it gives no value."}}, "run_times": {"this_property": ["The learned potential PET-OMat, first guess at the structure, which DFT may not use (44 atoms): 10 s on 4 vCPUs (AMD EPYC).", "The learned potential PET-OMat, screening and relaxations of candidate slabs, 4 runs: from 44 s (at most 128 atoms, 1 face) to 11 min (at most 200 atoms, 9 faces) on 16 vCPUs (AMD EPYC), summing to 18 min.", "r²SCAN single point, 17 runs: from 25 s (44 atoms, 16 k-points, cell with vacuum) to 12 min (132 atoms, 35 k-points, cell with vacuum) on 16 vCPUs, summing to 47 min.", "r²SCAN single point (44 atoms, 4 k-points, cell with vacuum): 53 s on 4 vCPUs (Intel Xeon).", "r²SCAN relaxation in a fixed cell, 6 runs (cell with vacuum): from 15 s (44 atoms, 9 k-points, 4 steps) to 3.9 min (132 atoms, 6 k-points, 6 steps) on 16 vCPUs (Intel Xeon), summing to 14 min.", "r²SCAN single point with band energies, 4 runs: from 12 s (44 atoms, 32 k-points, bands at 1 k-point) to 6.7 min (132 atoms, 12 k-points, bands at 17 k-points, cell with vacuum) on 16 vCPUs, summing to 11 min.", "HSE06 single point (44 atoms, 18 k-points): 48 s on 32 vCPUs (Intel Xeon).", "HSE06 single point, 3 runs (4 k-points, cell with vacuum): from 84 s (44 atoms) to 17 min (88 atoms) on 16 vCPUs (Intel Xeon), summing to 28 min.", "Together these used 32 vCPU-hours.", "These runs were for 5 cuts of its faces together."]}}